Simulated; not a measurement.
{"formula": "KNpBr6", "space_group": "C2/m", "property": "one free layer's structure and bands, and the energy to peel it off the crystal", "method": {"name": "r²SCAN+rVV10, with HSE06 for the gap that is marked so", "program": "dft", "known_error": "Layers with moments or a Hubbard U are all but untested against measurement, and in our tests of r²SCAN+rVV10 on others its exfoliation energies lay within the wide scatter of measurements for three crystals and 35% under the one measurement for a fourth, the gaps of 11 monolayers were on average a fifth narrower than tunnelling spectra give on a substrate (which itself narrows them), and the ionisation energies of three dichalcogenides were within 0.15 eV of the usual values on a substrate, so that with the narrow gaps their affinities came out 0.4 to 0.6 eV too large, while wide-gap BN's ionisation energy was 1.5 eV too small. Those tests were all without HSE06."}, "notes": ["Energies are for each Å² that the layer has in the crystal.", "Here k is in the reciprocal vectors of the layer's cell.", "The f electrons may fill other orbitals in each run in HSE06 or with spin–orbit coupling, which isn't checked, so those gaps are less sure.", "The layer's other figures leave out spin–orbit coupling.", "The free layer keeps the order of spins that it has within the crystal, though the crystal as a whole is antiferromagnetic, and no other was tried.", "The shortest contact between the crystal's layers is Br–Br.", "The layer was relaxed with about 14 Å of vacuum between its images, keeping its symmetry, and wasn't tested for distortions or unstable vibrations.", "The space group and the ground state are the bulk crystal's, as are the sizes of the errors in the later notes, though their warnings about the method hold for the layer too.", "The remaining notes are on the crystal's structure and ground state.", "A partly filled 5f shell has several states in r²SCAN, and a calculation can end in one that is up to 0.1 eV per atom above the lowest, with another gap and another ranking of the magnetic orders.", "The ground state's moments on neptunium are the spins alone, without the orbital moments that spin–orbit coupling brings. The real moments on neptunium, and their order, may be quite different, or they may vanish.", "r²SCAN puts the filled 5f levels of neptunium too high and the empty ones too low, so the real gap may be much wider than r²SCAN's, as it was by 1.5 to 2 eV in our tests of three dioxides.", "With spin–orbit coupling a gap in r²SCAN+rVV10 is usually too narrow, so it needn't be nearer the real one than the gap without.", "r²SCAN+rVV10 can choose the wrong magnetic order, or give one to a crystal that really has none."], "caution": "Some of these results are doubtful; see the notes after them.", "values": {"exfoliation_energy_meV_per_Å2": null, "layer_band_gap_eV": null, "layer_spacing_in_the_crystal_Å": 5.52, "shortest_contact_between_layers_Å": 3.57}, "structure": {"free_layer": {"layer_group_in_its_standard_setting": "p112/m", "cell": {"a": 6.264, "b": 8.683, "gamma": 113.07}, "columns": ["element", "x", "y", "height_Å", "moment_within_its_sphere_μB"], "atoms": [["K", 0.0, 0.0, 0.0, 0.0], ["Np", 0.5, 0.5, 0.0, -2.34], ["Br", 0.1819, 0.3583, -1.883, 0.09], ["Br", 0.8181, 0.6417, -1.883, 0.09], ["Br", 0.4031, 0.7778, 0.0, 0.03], ["Br", 0.5969, 0.2222, 0.0, 0.03], ["Br", 0.1819, 0.3583, 1.883, 0.09], ["Br", 0.8181, 0.6417, 1.883, 0.09]], "relaxed_in": "r²SCAN+rVV10"}, "bulk_crystal": {"cell": {"a": 8.018, "b": 11.042, "c": 6.703, "beta": 104.28}, "sites": [["K", "2a", 0, 0, 0], ["Np", "2d", 0, 0.5, 0.5], ["Br", "4i", 0.2233, 0, 0.6552], ["Br", "8j", 0.1513, 0.3299, 0.7698]], "relaxed_in": "r²SCAN+rVV10", "starting_structure": "a calculated one from the Alexandria database"}}, "ground_state": {"method": "r²SCAN+rVV10", "program": "dft", "energy_above_hull_meV_per_atom": 61, "magnetic_order": "antiferromagnetic", "kind_of_order_is_decided_in_this_method": false}, "notes_on_the_results": {"notes": ["As the free layer relaxes it breaks or forms bonds (Br–K goes from 4.31 to 3.47 Å), so it's no longer the crystal's layer. The state of the free layer is in doubt, since its cell was still changing at our limit on its steps. So the relaxed layer's figures are unreliable, and none is given as a value. Its structure is given as its runs left it.", "The layer's gap comes out indirect, with its valence top at k = (0.5, −0.5) and its conduction bottom at k = (0.5, 0), but by under 0.1 eV, too little for the method to settle.", "In HSE06, by the DFT code, at the same positions and without spin–orbit coupling, the layer's gap is 2.01 eV. The crystal's gap in HSE06 is 1.81 eV.", "In the DFT code's r²SCAN+rVV10, the layer's gap is 0.75 eV with spin–orbit coupling and 0.72 eV without. The run with the coupling was started with the spins along the layer's normal.", "The remaining notes are on the crystal's structure and ground state.", "The magnetic order is undecided, since the states that were compared may fill their orbitals differently."]}, "run_times": {"this_property": ["r²SCAN+rVV10 single point, 8 runs (16 atoms, 80 k-points, spin-polarised): 31 s to 6.1 min each on 16 vCPUs, summing to 24 min.", "r²SCAN+rVV10 single point, 2 runs (8 atoms, 20 k-points, spin-polarised, cell with vacuum): 75 s to 2.6 min each on 4 vCPUs.", "r²SCAN+rVV10 relaxation in a fixed cell, 12 runs (8 atoms, 20 k-points, spin-polarised, cell with vacuum): from 46 s (4 steps) to 2.3 min (5 steps) on 16 vCPUs, summing to 16 min.", "r²SCAN+rVV10 single point with band energies, 7 runs (8 atoms, spin-polarised, cell with vacuum): from 28 s (20 k-points, bands at 43 k-points) to 85 s (20 k-points, bands at 80 k-points) on 16 vCPUs, summing to 6.0 min.", "HSE06 single point with band energies, 2 runs (8 atoms, 10 k-points, bands at 4 k-points, spin-polarised, cell with vacuum): 4.1 to 8.9 min each on 32 vCPUs.", "HSE06 single point with band energies, 2 runs (16 atoms, 12 k-points, bands at 3 k-points, spin-polarised): 6.3 to 20 min each on 16 vCPUs.", "PBEsol+U single point, 4 runs (6 k-points, spin-polarised): from 21 s (8 atoms, cell with vacuum) to 63 s (16 atoms) on 4 vCPUs, summing to 2.2 min.", "PBEsol+U search for the lowest filling of the orbitals, 2 runs (6 k-points, spin-polarised, light settings): 49 s (8 atoms, cell with vacuum) and 89 s (16 atoms) on 4 vCPUs (Intel Xeon).", "r²SCAN+rVV10+SOC single point with band energies (8 atoms, 16 k-points, bands at 20 k-points, cell with vacuum): 2.2 min on 16 vCPUs (AMD EPYC).", "Together these used 27 vCPU-hours."]}}